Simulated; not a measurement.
{"formula": "V4CrIr", "space_group": "Cmmm", "property": "magnetic ground state among collinear orders", "method": {"name": "r²SCAN", "program": "dft", "known_error": "On metals of V to Ni other than oxides and halides in our tests, it told rightly whether a magnet has a net moment or is an antiferromagnet in 82 of 96, made strong magnets' net moments 14% too large on average, and gave moments to 13 of 22 that have no magnetic order. Its competing phases and elements may have used any of our builds. Put on one zero, their energies agreed within 0.13 meV per atom in nine of ten, but about one magnetic run in fifty ended in another state."}, "notes": ["The moments are spins alone, and a site's is that within a sphere whose radius is about 0.4 of its atom's shortest bond.", "A label such as V1 counts that element's sites, in the structure's order.", "The values with spin–orbit coupling rest on a further run, with no atom moved and the spins started along c. All the others leave it out.", "r²SCAN puts the magnetic metals Cr, Fe and Co too low in energy beside many of their compounds, so one that has been made can seem unstable, most of all where that element is among its competing phases.", "Plain r²SCAN's moments in the antiferromagnetic metals that we tested were about right where the measured ones are large, but 1 to 2 μB too high where those are about 2 μB or less. Plain r²SCAN also gives moments, small or large, to many metals that have no magnetic order."], "caution": "Some of these results are doubtful; see the notes after them.", "structure": {"cell": {"a": 4.176, "b": 8.964, "c": 4.178}, "sites": [["V", "4i", 0, 0.3323, 0], ["V", "4j", 0, 0.1662, 0.5], ["Cr", "2a", 0, 0, 0], ["Ir", "2c", 0.5, 0, 0.5]], "relaxed_in": "r²SCAN", "starting_structure": "a calculated one from the Alexandria database"}, "values": {"magnetic_order": "antiferromagnetic", "kind_of_order_is_decided_in_this_method": false, "net_moment_μB_per_formula_unit": 0.0, "site_moments_μB": {"V1": [0.4, -0.4], "V2": [0.47, -0.47], "Cr": [0.89, -0.89], "Ir": [0.11, -0.11]}, "with_spin_orbit": {"sizes_of_spin_moments_μB": {"V": 0.42, "Cr": 0.87}}, "without_it_on_the_same_k_points": {"sizes_of_spin_moments_μB": {"V": 0.43, "Cr": 0.89}}, "list_of_orders": [{"order": "the ground state's order (spins opposed in all of the V1–V1 pairs at 2.55 Å)", "energy_meV_per_magnetic_atom": -1.3}, {"order": "no moments", "energy_meV_per_magnetic_atom": 0}]}, "ground_state": {"method": "r²SCAN", "program": "dft", "energy_above_hull_meV_per_atom": 52}, "notes_on_the_results": {"notes": ["By their coarse meshes of k-points, the list's energies can be several meV off.", "The magnetic order is undecided, since the lowest states are too close to rank with confidence. The values are for one of them. Spins are opposed in all of the Cr–V2 pairs at 2.57 Å and in all of the V2–V2 pairs at 2.57 Å. The spins form alternating (010) layers, 1.5 Å apart. DFT often gives a metal weak moments that the real one lacks, so this one's may not be real.", "This is the lowest state found from 37 collinear starts. The list's distances and energies, per magnetic atom, are from rougher runs with fewer k-points, on the structure relaxed from parallel spins. With the two compared states relaxed and with the full k-points, this state lies 2.0 meV per magnetic atom below the state without moments. The atoms that count as magnetic here are half of the V and all of the Cr."]}}